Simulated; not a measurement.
{"formula": "Sc5As4P", "space_group": "I4/m", "property": "band gap", "method": {"name": "HSE06, without phonons or spin–orbit coupling", "program": "dft", "known_error": "In our tests HSE06 closed several narrow gaps, of up to 0.3 eV, and an optical one of 0.75 eV. A zero can also be false where the real crystal has a lower symmetry."}, "structure": {"cell": {"a": 8.605, "c": 5.447}, "sites": [["Sc", "2a", 0, 0, 0], ["Sc", "8h", 0.2047, 0.4013, 0], ["As", "8h", 0.0987, 0.6997, 0], ["P", "2b", 0, 0, 0.5]], "relaxed_in": "r²SCAN", "starting_structure": "a calculated one from the Alexandria database"}, "values": {"band_gap_eV": 0.0}, "ground_state": {"method": "r²SCAN", "program": "dft", "energy_above_hull_meV_per_atom": 4, "band_gap_eV": 0.0, "magnetic_order": "none"}, "run_times": {"this_property": ["HSE06 single point with band energies (10 atoms, 5×5×5 k-mesh, bands at 5 k-points): 2.6 min on 16 vCPUs (AMD EPYC)."]}}